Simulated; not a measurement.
{"material": "amorphous SiO₂/largely crystalline HfO₂ with an oxide layer of 75% Zr and 25% Ga", "family": "dipole layers between amorphous silica and largely crystalline hafnia", "design": {"dopant": "Ga", "codopant": "Zr", "share": 75}, "added_cations_1e14_per_cm2": {"Ga": 1.81, "Zr": 5.44}, "method": "Learned potentials made this structure. NEP89 quenched the two films, and PET-MAD relaxed them, and then, with every mass set to 25 u, melted the middle of the stack at 5000 K, held it at 3200 K for 4.5 ps, cooled it to 1400 K in 9 ps and then to 100 K, and relaxed it. r²SCAN at 500 eV (PAW, Γ point, dipole correction) then relaxed it for up to 12 steps, towards 0.12 eV/Å. Atoms tagged 0 stayed where the potentials put them, and those tagged 2 moved as one body. The undoped stacks' and crystalline oxides' values were calculated beforehand in the DFT code, with the same PAW files. A threshold shift is the vacuum step of a blank, which is the same stack with a layer of HfO₂, less this stack's.", "check_against_measurements": "This method missed its check: for six elements, differences between mean shifts were 0.32 V off, where 0.25 was allowed and predicting no change gives 0.44. That supports a large change's direction, and not its size. The other quantities are unchecked. No measured shift was compared for Ga. No measured shift was compared for Zr.", "limits": "There is no silicon channel, gate metal or fixed charge, and the layer was put at the interface by hand. The potentials have no explicit long-range electrostatics. PET-MAD's energies favour large dipoles more than r²SCAN's do, so it probably exaggerates differences between layers. The slab's free faces can set its gap. The melt's height is fixed by an assumed volume for each oxide, which the added thickness mostly repeats.", "note": "This is one small glass. Its step scatters from glass to glass by 0.6 to 1.2 V, depending on the layer, so only the mean of many is a prediction. A state's shares are as the DFT code divides it among the atoms, and another division would give other shares.", "zero_of_the_shifts": "The blank only adds HfO₂ to HfO₂, which should shift nothing, yet its vacuum step lies 0.26 ± 0.05 V from that of the stack with no layer, for an unknown cause. So the zero of these shifts is unsure by about that much, and those from the blank were mostly more negative than the measured ones. This layer's mean shift is negative from the blank and positive from the stack with no layer, so the calculation doesn't show which way it moves a threshold.", "threshold_shift_of_all_cells_V": {"mean": -0.152, "standard_error": 0.068, "cells": 128, "mean_from_the_stack_with_no_layer": 0.113}, "r2SCAN": {"vacuum_step_hafnia_less_silica_eV": -0.538, "slab_gap_eV": 3.644, "highest_filled_state_shares": {"Si": 0.0, "O": 0.95, "Hf": 0.05, "Ga": 0.0, "Zr": 0.0}, "lowest_empty_state_shares": {"Si": 0.01, "O": 0.37, "Hf": 0.11, "Ga": 0.03, "Zr": 0.49}, "threshold_shift_V": -0.97, "largest_force_left_eV_per_angstrom": 0.096, "dopants": {"Ga": {"effective_coordination_number": 4.99, "oxygen_bond_angstrom": 1.979, "share_of_its_oxygens_on_Si": 0.36, "share_of_its_oxygens_on_Hf": 0.45}, "Zr": {"effective_coordination_number": 4.96, "oxygen_bond_angstrom": 2.066, "share_of_its_oxygens_on_Si": 0.3, "share_of_its_oxygens_on_Hf": 0.52}}, "Si_O_Si_bridges": 43, "oxygens_on_one_Si": 10, "O_O_bonds": 0}, "structure_from_the_learned_potentials": {"cell_angstrom": [10.5, 10.5, 29.0], "elements": "Si O O O O O O Si O Si O O Si O Si Si O O O O O O O Si O Si Si Si O Si O O Si O Si O O O Si Si O O O O O O Si Si O O O O O O Si Si O O O O O Si Si O O O O Si O Si O Si O Hf Hf O Hf Hf Hf O O Hf Hf O O Hf Hf O Hf O O O O O O O Hf O Hf Hf O O O Hf O O O O O O Hf O O Hf O O O Hf O O O Hf O O O Hf O Hf O O O O O O O Hf Hf O Hf Hf O O O O Ga O O O Zr O O O O Zr Zr O Zr O O Ga O O Zr Zr O O O", "tags": "00010101010100010110011010101001110000010110100111100011001011001011111012222121222122121121212221111221221122111111122222211221112121211221211111111111111111111111111", "positions_angstrom": [[4.192, 7.309, 6.261], [10.113, 2.678, 6.937], [5.676, 0.878, 5.139], [4.051, 4.752, 12.369], [7.445, 2.252, 6.645], [3.943, 7.251, 12.075], [2.158, 2.069, 6.416], [5.297, 8.198, 11.82], [2.629, 6.923, 6.034], [1.37, 1.33, 12.399], [1.363, 6.406, 8.362], [2.38, 5.582, 10.609], [7.486, 5.762, 8.596], [6.693, 7.176, 8.482], [5.198, 10.013, 5.958], [8.773, 0.249, 9.79], [8.448, 8.192, 6.395], [7.616, 5.461, 10.16], [8.78, 7.78, 10.913], [10.499, 6.681, 5.994], [5.989, 3.708, 5.271], [3.551, 2.87, 10.634], [0.884, 7.761, 10.353], [3.377, 1.341, 7.211], [0.105, 8.438, 12.687], [1.363, 6.176, 6.734], [3.285, 0.134, 16.824], [5.959, 2.256, 6.021], [2.32, 2.591, 12.952], [1.162, 3.162, 7.097], [6.44, 9.789, 6.979], [9.196, 3.231, 11.532], [1.057, 6.214, 9.959], [10.106, 10.002, 10.418], [8.837, 1.728, 7.242], [5.156, 6.067, 5.902], [8.263, 9.516, 8.798], [6.666, 4.734, 7.641], [5.213, 7.354, 9.099], [9.728, 4.632, 12.138], [4.788, 8.552, 5.355], [4.961, 2.412, 13.033], [4.803, 5.991, 9.911], [4.737, 2.256, 7.121], [8.155, 0.81, 11.206], [1.644, 3.34, 8.653], [6.424, 5.077, 6.047], [8.869, 1.828, 12.286], [5.918, 0.702, 15.271], [10.317, 1.316, 12.878], [0.342, 6.231, 15.905], [8.926, 6.031, 7.912], [8.643, 1.626, 8.849], [3.774, 10.405, 6.627], [3.742, 3.067, 12.261], [7.861, 6.539, 11.371], [4.245, 7.67, 7.859], [7.83, 5.786, 5.547], [5.19, 8.559, 10.222], [1.404, 4.589, 6.411], [8.526, 5.664, 12.533], [10.201, 8.54, 11.121], [8.938, 6.659, 6.402], [8.978, 0.225, 6.629], [2.075, 10.458, 12.87], [2.813, 1.052, 8.709], [10.467, 5.33, 10.82], [2.33, 2.252, 9.708], [1.312, 1.624, 10.784], [3.811, 5.879, 11.184], [6.493, 7.119, 11.953], [8.029, 9.513, 7.187], [2.16, 4.902, 18.028], [9.58, 1.535, 23.434], [4.332, 9.368, 22.333], [0.834, 7.929, 23.858], [6.081, 1.533, 23.435], [2.341, 6.114, 16.346], [9.58, 6.784, 23.433], [4.226, 9.483, 20.041], [2.582, 8.252, 22.041], [7.83, 9.371, 22.336], [2.582, 6.781, 23.43], [4.314, 4.386, 20.091], [0.828, 5.488, 23.8], [0.831, 4.118, 22.332], [9.597, 5.806, 19.725], [7.826, 5.491, 23.807], [2.751, 0.467, 19.749], [1.04, 9.734, 20.17], [7.832, 2.683, 23.86], [4.219, 0.754, 18.018], [6.082, 3.004, 22.045], [4.346, 6.354, 16.839], [7.832, 7.932, 23.861], [4.331, 7.929, 23.859], [7.83, 4.121, 22.335], [5.405, 9.313, 12.946], [7.877, 8.491, 18.71], [5.877, 0.256, 19.712], [6.478, 1.943, 18.756], [2.581, 3.001, 22.04], [4.329, 2.68, 23.859], [4.542, 2.879, 18.643], [7.826, 0.242, 23.809], [9.569, 0.282, 21.849], [0.841, 3.319, 16.3], [8.3, 6.102, 15.762], [0.834, 2.68, 23.858], [2.577, 0.277, 21.848], [2.528, 5.903, 19.728], [9.449, 9.424, 17.691], [7.858, 6.916, 20.07], [4.573, 8.004, 18.026], [2.408, 7.516, 18.034], [6.474, 7.003, 17.982], [6.14, 9.41, 18.134], [0.832, 9.368, 22.332], [9.58, 8.256, 22.045], [6.076, 0.28, 21.849], [0.828, 0.238, 23.802], [4.331, 4.118, 22.332], [2.578, 5.527, 21.848], [9.568, 4.622, 17.987], [6.146, 4.451, 18.102], [6.082, 6.781, 23.434], [6.075, 5.53, 21.847], [6.152, 5.704, 19.728], [2.341, 2.282, 18.931], [0.81, 7.004, 19.958], [4.332, 0.238, 23.804], [9.616, 2.094, 18.59], [6.082, 8.254, 22.045], [4.402, 1.593, 20.312], [9.569, 5.531, 21.848], [0.706, 3.258, 18.397], [8.007, 3.168, 18.273], [9.581, 3.005, 22.045], [2.581, 1.532, 23.432], [0.72, 8.659, 18.587], [4.331, 5.487, 23.803], [4.402, 6.855, 19.698], [7.884, 4.32, 20.077], [0.754, 4.408, 20.156], [4.261, 5.831, 14.215], [7.646, 9.725, 20.206], [2.704, 1.076, 15.667], [7.819, 3.496, 16.171], [9.737, 4.55, 15.576], [10.316, 4.387, 13.64], [5.633, 4.499, 14.729], [4.186, 3.116, 16.737], [9.571, 7.197, 18.149], [1.642, 8.772, 13.877], [6.28, 2.482, 14.585], [4.082, 9.278, 16.272], [6.376, 5.594, 16.243], [5.604, 7.076, 14.802], [2.869, 4.679, 14.994], [2.662, 2.943, 15.738], [7.878, 2.099, 13.518], [7.73, 8.793, 15.475], [9.412, 7.917, 16.079], [5.88, 9.223, 14.93], [2.779, 7.195, 14.531], [2.074, 10.104, 17.848], [0.574, 8.889, 15.478]]}, "structure_after_r2SCAN": {"cell_angstrom": [10.5, 10.5, 29.0], "elements": "Si O O O O O O Si O Si O O Si O Si Si O O O O O O O Si O Si Si Si O Si O O Si O Si O O O Si Si O O O O O O Si Si O O O O O O Si Si O O O O O Si Si O O O O Si O Si O Si O Hf Hf O Hf Hf Hf O O Hf Hf O O Hf Hf O Hf O O O O O O O Hf O Hf Hf O O O Hf O O O O O O Hf O O Hf O O O Hf O O O Hf O O O Hf O Hf O O O O O O O Hf Hf O Hf Hf O O O O Ga O O O Zr O O O O Zr Zr O Zr O O Ga O O Zr Zr O O O", "tags": "00010101010100010110011010101001110000010110100111100011001011001011111012222121222122121121212221111221221122111111122222211221112121211221211111111111111111111111111", "positions_angstrom": [[4.192, 7.309, 6.261], [10.113, 2.678, 6.937], [5.676, 0.878, 5.139], [4.076, 4.636, 12.171], [7.445, 2.252, 6.645], [4.058, 7.09, 12.062], [2.158, 2.069, 6.416], [5.29, 8.193, 11.79], [2.629, 6.923, 6.034], [1.253, 1.398, 12.287], [1.363, 6.406, 8.362], [2.35, 5.579, 10.584], [7.486, 5.762, 8.596], [6.693, 7.176, 8.482], [5.198, 10.013, 5.958], [8.777, 0.238, 9.788], [8.448, 8.192, 6.395], [7.61, 5.506, 10.164], [8.858, 7.808, 10.975], [10.499, 6.681, 5.994], [5.989, 3.708, 5.271], [3.528, 2.77, 10.554], [0.919, 7.755, 10.5], [3.377, 1.341, 7.211], [0.078, 8.637, 12.836], [1.363, 6.176, 6.734], [3.08, 0.24, 16.368], [5.959, 2.256, 6.021], [2.254, 2.641, 12.9], [1.162, 3.162, 7.097], [6.44, 9.789, 6.979], [9.058, 3.189, 11.308], [1.044, 6.25, 9.945], [10.13, 10.021, 10.417], [8.837, 1.728, 7.242], [5.156, 6.067, 5.902], [8.263, 9.516, 8.798], [6.666, 4.734, 7.641], [5.213, 7.354, 9.099], [9.693, 4.555, 11.889], [4.788, 8.552, 5.355], [4.864, 2.29, 12.904], [4.804, 5.947, 9.819], [4.737, 2.256, 7.121], [8.092, 0.746, 11.185], [1.644, 3.34, 8.653], [6.424, 5.077, 6.047], [8.755, 1.857, 12.203], [5.818, 0.808, 15.164], [10.22, 1.367, 12.816], [0.143, 6.203, 15.313], [8.926, 6.031, 7.912], [8.643, 1.626, 8.849], [3.774, 10.405, 6.627], [3.706, 3.027, 12.144], [7.903, 6.583, 11.37], [4.245, 7.67, 7.859], [7.83, 5.786, 5.547], [5.131, 8.541, 10.204], [1.404, 4.589, 6.411], [8.569, 5.615, 12.462], [10.251, 8.608, 11.236], [8.938, 6.659, 6.402], [8.978, 0.225, 6.629], [2.032, 10.532, 12.576], [2.813, 1.052, 8.709], [10.402, 5.291, 10.602], [2.281, 2.238, 9.667], [1.158, 1.768, 10.706], [3.821, 5.792, 11.08], [6.568, 7.226, 11.945], [8.029, 9.513, 7.187], [1.967, 4.984, 17.535], [9.372, 1.62, 22.899], [4.125, 9.454, 21.798], [0.626, 8.015, 23.322], [5.874, 1.618, 22.899], [2.079, 6.235, 15.915], [9.372, 6.87, 22.898], [4.027, 9.579, 19.49], [2.374, 8.337, 21.505], [7.622, 9.456, 21.801], [2.374, 6.866, 22.895], [4.1, 4.466, 19.557], [0.62, 5.574, 23.264], [0.624, 4.203, 21.796], [9.416, 5.909, 19.2], [7.618, 5.576, 23.271], [2.55, 0.57, 19.263], [0.833, 9.838, 19.643], [7.625, 2.769, 23.325], [4.062, 0.846, 17.504], [5.874, 3.089, 21.51], [4.122, 6.38, 16.379], [7.625, 8.018, 23.325], [4.123, 8.015, 23.324], [7.622, 4.206, 21.799], [5.245, 9.414, 12.795], [7.672, 8.571, 18.165], [5.662, 0.335, 19.148], [6.291, 2.009, 18.206], [2.374, 3.086, 21.504], [4.122, 2.766, 23.323], [4.336, 2.967, 18.077], [7.619, 0.327, 23.274], [9.362, 0.367, 21.314], [0.672, 3.356, 15.815], [8.154, 6.177, 15.308], [0.626, 2.765, 23.323], [2.369, 0.362, 21.313], [2.326, 6.012, 19.232], [9.219, 9.526, 17.245], [7.681, 6.994, 19.536], [4.347, 8.044, 17.525], [2.256, 7.589, 17.609], [6.262, 7.064, 17.521], [5.939, 9.469, 17.473], [0.624, 9.453, 21.797], [9.372, 8.341, 21.51], [5.869, 0.366, 21.313], [0.62, 0.324, 23.266], [4.124, 4.204, 21.796], [2.37, 5.612, 21.312], [9.402, 4.683, 17.473], [5.913, 4.506, 17.63], [5.874, 6.867, 22.898], [5.868, 5.615, 21.312], [5.941, 5.784, 19.234], [2.19, 2.376, 18.384], [0.585, 7.106, 19.414], [4.124, 0.324, 23.269], [9.458, 2.168, 18.136], [5.875, 8.34, 21.51], [4.234, 1.703, 19.764], [9.361, 5.616, 21.312], [0.537, 3.333, 17.896], [7.844, 3.22, 17.865], [9.373, 3.091, 21.51], [2.374, 1.617, 22.896], [0.517, 8.796, 18.016], [4.123, 5.573, 23.268], [4.222, 6.947, 19.219], [7.686, 4.398, 19.57], [0.57, 4.501, 19.635], [4.152, 6.05, 14.001], [7.392, 9.786, 19.654], [2.389, 1.069, 15.184], [7.61, 3.612, 15.802], [9.546, 4.542, 15.118], [10.397, 4.222, 13.294], [5.496, 4.665, 14.354], [4.059, 3.048, 16.073], [9.37, 7.256, 17.58], [1.732, 9.091, 13.966], [6.1, 2.592, 14.466], [3.758, 9.364, 15.756], [6.276, 5.683, 15.865], [5.529, 7.278, 14.593], [2.71, 4.852, 14.586], [2.459, 3.014, 15.096], [7.776, 2.226, 13.406], [7.754, 8.954, 14.939], [9.305, 7.918, 15.567], [5.852, 9.378, 14.736], [2.662, 7.372, 14.179], [1.908, 10.239, 17.421], [0.692, 8.751, 15.627]]}, "run_times": ["melt and quench of 2 cells with the learned potential PET-MAD, 64 runs (167 atoms): 3,161 to 8,061 s each on 4 vCPUs (AMD EPYC).", "r²SCAN relaxation, 128 runs (167 atoms): 102 to 1,540 s each on 16 vCPUs (AMD EPYC, Intel Xeon).", "HSE06 single point, 4 runs (167 atoms): 429 to 644 s each on 16 vCPUs (AMD EPYC)."]}